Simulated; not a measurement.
{"formula": "Rb3AgF7", "space_group": "P4/mbm", "property": "magnetic ordering temperature, exchange couplings and magnons", "method": {"name": "r²SCAN fit to collinear orders' energies, with a classical Monte Carlo", "program": "The DFT code and UppASD 6.0.2", "known_error": "Our tests had too few crystals with such spins to give its error."}, "notes": ["These values belong to the calculated collinear order, which may well not be the real one, and another order would have others.", "The couplings are from the energies of collinear orders, with the relaxed crystal held. 13 runs were made, in cells of up to 44 atoms. The k-meshes have 24 to 48 points.", "The magnons are from linear spin-wave theory without anisotropy.", "The Curie–Weiss temperature is much rougher than an ordering temperature, and can have the wrong sign where couplings compete.", "A coupling's neighbours are the number of such pairs that an atom of its first site has, on average.", "With the same couplings, quantum spins S would have mean-field and Curie–Weiss temperatures (S + 1)/S times as large as these classical ones.", "The remaining notes are on the crystal's structure and ground state.", "r²SCAN can choose the wrong magnetic order, or give one to a crystal that really has none."], "caution": "The crystal's structure or ground state is in some doubt; see the notes after the results.", "structure": {"cell": {"a": 8.029, "c": 6.143}, "sites": [["Rb", "2a", 0, 0, 0], ["Rb", "4h", 0.1823, 0.6823, 0.5], ["Ag", "2d", 0, 0.5, 0], ["F", "2b", 0, 0, 0.5], ["F", "4g", 0.1672, 0.6672, 0], ["F", "8k", 0.3779, 0.8779, 0.2383]], "relaxed_in": "r²SCAN", "starting_structure": "a calculated one from the Alexandria database"}, "values": {"neel_temperature_K": 3.9, "mean_field_temperature_K": 5.2, "curie_weiss_temperature_K": -3.5, "model_keeps_the_order": true, "magnon_bandwidth_meV": 2.9, "fastest_magnon_speed_km_per_s": 1.7, "slowest_magnon_speed_km_per_s": 1.2, "mean_spins_with_what_they_induce_μB": {"Ag": 1.0}, "chief_couplings": [{"pair": "Ag–Ag", "distance_Å": 5.68, "neighbours": 4, "spins": "opposed", "J_meV": -0.14}, {"pair": "Ag–Ag", "distance_Å": 6.14, "neighbours": 2, "spins": "opposed", "J_meV": -0.28}, {"pair": "Ag–Ag", "distance_Å": 8.03, "neighbours": 4, "spins": "parallel", "J_meV": 0.02}, {"pair": "Ag–Ag", "distance_Å": 8.36, "neighbours": 8, "spins": "parallel", "J_meV": 0.02}]}, "ground_state": {"method": "r²SCAN", "program": "dft", "energy_above_hull_meV_per_atom": 12, "magnetic_order": "antiferromagnetic"}, "notes_on_the_results": {"notes": ["They are fitted to E = −Σ J e·e over pairs of unit vectors, so a positive J favours parallel spins. There are 4 couplings, out to 8.4 Å, which take in those of longer bonds. The fit misses the energies by 0.02 meV per spin, where those energies span 1.1 meV per spin. Divalent silver is like divalent copper, for which KCuF₃ came out over four times too warm, and it has hardly been tested here.", "All of one atom's couplings add up to: Ag +1.34 meV. In such a sum each counts as positive where it favours this order. In the model, parallel spins lie 1.1 meV per spin above this order, with the structure held.", "In the model this order is stable against every small turn, so no spiral, canting or other order lies lower.", "The remaining notes are on the crystal's structure and ground state.", "Without a U, the gap in r²SCAN of a compound with moments on an open d shell can be several times too narrow."]}, "run_times": {"this_property": ["r²SCAN single point, 11 runs (44 atoms, spin-polarised): from 21 s to 60 s (both of those: 24 k-points) on 16 vCPUs (Intel Xeon), summing to 6.0 min.", "r²SCAN single point, 2 runs (22 atoms, 48 k-points, spin-polarised): 42 s to 1.9 min each on 4 vCPUs (Intel Xeon).", "UppASD, classical Heisenberg Monte Carlo temperature scan with the model's ground state and spin waves (4 spins and 36 couplings per cell, supercells of some thousands of spins): 19 s on 16 vCPUs (AMD EPYC).", "Together these used 1.9 vCPU-hours."]}}